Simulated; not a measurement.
{"formula": "ZnIn2SnSb4", "space_group": "I-42m", "property": "Raman spectrum", "method": {"name": "harmonic modes at Γ, from force constants by displacements in r²SCAN+rVV10, and Born charges and Raman tensors by perturbation theory in r²SCAN, with Placzek's formula for a powder's areas at 532 nm and 300 K, off resonance", "program": "The DFT code, with our own scripts for the modes, their symmetries and their areas", "known_error": "In our tests on 40 insulators, half of 110 measured Raman lines were met within 1.4%, and nine in ten within 7%."}, "notes": ["Strongest means of largest area. Widths aren't calculated, and a narrow line may stand taller.", "Only a few kinds of bond are examined in naming a mode's motion, so it may also stretch others.", "The values leave out spin–orbit coupling.", "The remaining notes are on the crystal's structure and ground state.", "With spin–orbit coupling a gap in r²SCAN+rVV10 is usually too narrow, so it needn't be nearer the real one than the gap without."], "caution": "Some of these results are doubtful; see the notes after them.", "values": {"lines_allowed_by_symmetry": 14, "strongest_line_cm-1": null, "strongest_line_percent_of_area": null, "strongest_line_efficiency_1e-9_per_cm_per_sr": null, "total_efficiency_1e-9_per_cm_per_sr": null, "lines": [{"frequency_cm-1": 42, "symmetry": "E", "area_percent_of_strongest": null, "kinetic_energy_and_motion": "Sb 48%, In 27%"}, {"frequency_cm-1": 56, "symmetry": "B1", "area_percent_of_strongest": null, "kinetic_energy_and_motion": "In 61%, Sb 39%"}, {"frequency_cm-1": 64, "symmetry": "E", "area_percent_of_strongest": null, "kinetic_energy_and_motion": "Sb 48%, In 33%"}, {"frequency_cm-1": 64, "symmetry": "B2", "area_percent_of_strongest": null, "kinetic_energy_and_motion": "Sb 45%, Sn 29%, Zn 26%"}, {"frequency_cm-1": 130, "symmetry": "A1", "area_percent_of_strongest": null, "kinetic_energy_and_motion": "Sb 100%"}, {"frequency_cm-1": 143, "symmetry": "E", "area_percent_of_strongest": null, "kinetic_energy_and_motion": "In 50%, Zn 30%, Sn 18%"}, {"frequency_cm-1": 148, "symmetry": "A1", "area_percent_of_strongest": null, "kinetic_energy_and_motion": "Sb 100%"}, {"frequency_cm-1": 161, "symmetry": "B2", "area_percent_of_strongest": null, "kinetic_energy_and_motion": "In 56%, Sn 25%, Zn 15%; stretches In–Sb"}, {"frequency_cm-1": 176, "symmetry": "E", "area_percent_of_strongest": null, "kinetic_energy_and_motion": "Sb 53%, In 33%; stretches In–Sb"}, {"frequency_cm-1": 178, "symmetry": "B2", "area_percent_of_strongest": null, "kinetic_energy_and_motion": "Sb 56%, Sn 31%"}, {"frequency_cm-1": 179, "symmetry": "E", "area_percent_of_strongest": null, "kinetic_energy_and_motion": "Sb 50%, In 23%, Sn 16%; stretches In–Sb"}, {"frequency_cm-1": 186, "symmetry": "B1", "area_percent_of_strongest": null, "kinetic_energy_and_motion": "Sb 61%, In 39%; stretches In–Sb"}, {"frequency_cm-1": 187, "symmetry": "E", "area_percent_of_strongest": null, "kinetic_energy_and_motion": "Sb 44%, Zn 31%, Sn 16%; stretches Zn–Sb"}, {"frequency_cm-1": 193, "symmetry": "B2", "area_percent_of_strongest": null, "kinetic_energy_and_motion": "Zn 48%, Sb 43%; stretches Zn–Sb"}], "optical_modes_by_where_symmetry_allows_them": {"Raman": "2A1 + 2B1", "Raman and infrared": "4B2 + 6E", "neither Raman nor infrared": "A2"}, "mean_electronic_permittivity": null}, "structure": {"cell": {"a": 6.397, "c": 12.844}, "sites": [["Zn", "2a", 0, 0, 0], ["In", "4d", 0, 0.5, 0.25], ["Sn", "2b", 0, 0, 0.5], ["Sb", "8i", 0.2374, 0.2374, 0.12]], "relaxed_in": "r²SCAN+rVV10", "starting_structure": "a calculated one, made by putting other elements into a structure from the Materials Project or the Crystallography Open Database and relaxing it with the learned potential PET-OMat"}, "ground_state": {"method": "r²SCAN+rVV10", "program": "dft", "energy_above_hull_meV_per_atom": 5, "magnetic_order": "none"}, "notes_on_the_results": {"notes": ["In r²SCAN+rVV10 the crystal has almost no gap, so any laser would be in resonance.", "In r²SCAN+rVV10 the least direct gap is only 0.11 eV, under our limit of 0.3 eV, below which the response to a field may not be converged.", "In r²SCAN+rVV10 the least direct gap is only 0.11 eV, under our limit of 0.7 eV, below which a response of third order depends strongly on the gap, and may not be converged. So the lines' areas, the permittivity and any longitudinal frequency are unsettled, and nothing that rests on them counts as a value.", "Its lines under 50 cm⁻¹ aren't counted among the strongest, in the shares or in the efficiencies. They lie close to the laser's own line, and their areas go nearly as the inverse square of an unsure frequency. As calculated, and in percent of the strongest line above 50 cm⁻¹, the area is 4 at 42 cm⁻¹.", "By the unsettled areas, the line of largest area above 50 cm⁻¹, at 187 cm⁻¹ and of symmetry E, has an efficiency of 215561 × 10⁻⁹ per cm and steradian, and 34% of the area of all the transverse lines above 50 cm⁻¹. Together, they have 639552 × 10⁻⁹ per cm and steradian.", "With a least direct gap of only 0.11 eV in r²SCAN+rVV10, the Raman strengths are rough, and in our test a gap of 1.2 eV gave ZnO the wrong strongest line. They grow fast as a gap narrows, so any error in the gap shows in them, and a laser of 2.33 eV that is near the real gap, or above it, gives other strengths, by resonance.", "Polar modes are given at their transverse frequencies, with only the Raman area that is scattered within about 15 cm⁻¹ of those. Their longitudinal and oblique waves scatter at other frequencies, up to 200 cm⁻¹, and are left out of the lines, the total and the shares.", "A separate calculation of its harmonic spectrum, by frozen waves, found no imaginary mode at its own wavevectors.", "The remaining notes are on the crystal's structure and ground state.", "In r²SCAN+rVV10, a gap as narrow as this crystal's is often half the real one, or less."]}, "run_times": {"this_property": ["r²SCAN+rVV10 finite-difference Γ-point phonons with their ground state, 2 runs (8 atoms): 66 s (147 k-points) and 3.8 min (600 k-points) on 16 vCPUs (AMD EPYC).", "r²SCAN DFPT permittivity and Born charges with their ground state (8 atoms, 147 k-points, 8×8×8 k-mesh for the density and further k-points of its own for the field's response): 63 s on 16 vCPUs (AMD EPYC).", "r²SCAN DFPT Raman tensors and χ⁽²⁾ with their ground state (8 atoms, 4×4×4 k-mesh, 8×8×8 k-mesh for the density and further k-points of its own for the field's response): 21 min on 16 vCPUs (AMD EPYC).", "Together these used 7.2 vCPU-hours."]}}